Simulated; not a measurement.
{"formula": "C11H10O5", "space_group": "P2_1", "property": "relaxed structure and formation energy", "method": {"name": "r²SCAN+rVV10", "program": "dft", "known_error": "On molecular and organic crystals with hydrogen in our tests, none with a Hubbard U, it put 14 formation energies 0.1 eV per atom below their measured enthalpies, and made volumes 5% too small, on average. Its competing phases and elements may have used any of our builds. Put on one zero, their energies agreed within 0.13 meV per atom in nine of ten, but about one magnetic run in fifty ended in another state."}, "notes": ["The hull is built from a list of measured and predicted phases of these elements, in the same method. Most of those were relaxed by a learned potential and then loosely by DFT, which in a few left the potential's cell as it was.", "The formation energy leaves out zero-point energy, which matters with so much hydrogen.", "The cohesive energy is relative to free atoms, and not to free molecules.", "An organic compound can lie far above the hull and still keep, since its bonds change only over high barriers.", "The groups are judged by their atoms' distances, and leave out bonds to metals.", "A label such as C1 counts that element's sites, in the structure's order.", "The formation energy is relative to graphite, H₂ molecules and O₂ molecules.", "Our list of phases has no other structure of this formula, so none was compared.", "In a crystal of molecules, the gap in r²SCAN+rVV10 was typically 35 to 45% narrower than by G₀W₀ in our tests."], "structure": {"cell": {"a": 7.041, "b": 9.025, "c": 7.296, "beta": 99.95}, "sites": [["C", "2a", 0.0217, 0, 0.168], ["C", "2a", 0.0626, 0.145, 0.2151], ["C", "2a", 0.1002, 0.8877, 0.2897], ["C", "2a", 0.1763, 0.1865, 0.3853], ["C", "2a", 0.2152, 0.3471, 0.4068], ["C", "2a", 0.2083, 0.9264, 0.4655], ["C", "2a", 0.2443, 0.0761, 0.5157], ["C", "2a", 0.2961, 0.8079, 0.5879], ["C", "2a", 0.332, 0.9803, 0.8394], ["C", "2a", 0.3571, 0.104, 0.7069], ["C", "2a", 0.4636, 0.9918, 0.0244], ["H", "2a", 0.0087, 0.2316, 0.1171], ["H", "2a", 0.0627, 0.4703, 0.9655], ["H", "2a", 0.1414, 0.6797, 0.3225], ["H", "2a", 0.1807, 0.9734, 0.8555], ["H", "2a", 0.3338, 0.4971, 0.5676], ["H", "2a", 0.3092, 0.2059, 0.764], ["H", "2a", 0.3861, 0.4922, -0.0051], ["H", "2a", 0.4409, 0.899, 0.1138], ["H", "2a", 0.4356, 0.0945, 0.0939], ["H", "2a", 0.5101, 0.1187, 0.6994], ["O", "2a", 0.0679, 0.7486, 0.2317], ["O", "2a", 0.1493, 0.4376, 0.2877], ["O", "2a", 0.3033, 0.6792, 0.5315], ["O", "2a", 0.3295, 0.3874, 0.5639], ["O", "2a", 0.376, 0.8366, 0.7612]], "relaxed_in": "r²SCAN+rVV10", "before_relaxation": {"source": "a measured one from the Crystallography Open Database", "space_group": "P2_1", "cell": {"a": 7.335, "b": 9.051, "c": 7.421, "beta": 101.72}, "sites": [["C", "2a", 0.0276, 0, 0.1704], ["C", "2a", 0.0668, 0.1447, 0.2145], ["C", "2a", 0.1054, 0.8902, 0.2897], ["C", "2a", 0.1762, 0.1864, 0.3845], ["C", "2a", 0.2102, 0.3471, 0.4058], ["C", "2a", 0.2102, 0.9282, 0.4626], ["C", "2a", 0.2451, 0.0774, 0.512], ["C", "2a", 0.2972, 0.8111, 0.5876], ["C", "2a", 0.3365, 0.9841, 0.8324], ["C", "2a", 0.361, 0.1054, 0.7012], ["C", "2a", 0.4665, 0.9965, 0.0148], ["H", "2a", 0.0196, 0.2175, 0.1294], ["H", "2a", 0.0516, 0.4757, 0.9401], ["H", "2a", 0.127, 0.6869, 0.303], ["H", "2a", 0.208, 0.9854, 0.8509], ["H", "2a", 0.305, 0.4789, 0.561], ["H", "2a", 0.3249, 0.1989, 0.7473], ["H", "2a", 0.4073, 0.491, 0.002], ["H", "2a", 0.4434, 0.9173, 0.0931], ["H", "2a", 0.4471, 0.0894, 0.0705], ["H", "2a", 0.4912, 0.112, 0.6936], ["O", "2a", 0.0675, 0.7523, 0.2321], ["O", "2a", 0.1374, 0.4335, 0.2945], ["O", "2a", 0.3015, 0.6842, 0.5343], ["O", "2a", 0.3246, 0.3868, 0.5599], ["O", "2a", 0.3746, 0.84, 0.7572]]}}, "values": {"formation_energy_eV_per_atom": -0.44, "energy_above_hull_meV_per_atom": 176, "cohesive_energy_eV_per_atom": 5.15, "band_gap_eV": 3.43, "gap_is_direct": false, "least_direct_gap_eV": 3.47, "density_g_per_cm3": 1.62, "volume_Å3_per_atom": 8.78, "magnetic_order": "none", "covalent_groups_of_non_metals_per_formula_unit": {"C11H10O5": 1}, "dimensions_of_bonding": 0, "is_polar": true, "nearest_neighbours_Å": {"H–O": 0.99, "C–H": 1.08, "C–O": 1.22, "C–C": 1.37}, "neighbours": {"C1 and C2": "1 H at 1.08 Å and 2 C at 1.37 to 1.41 Å (C–C–C 119 to 123°)", "C3": "1 O at 1.33 Å and 2 C at 1.40 and 1.42 Å", "C4, C6 and C7": "3 C at 1.40 to 1.50 Å", "C5 and C8": "2 O at 1.22 to 1.33 Å and 1 C at 1.46 to 1.48 Å", "C9": "1 H at 1.09 Å, 1 O at 1.47 Å and 2 C at 1.50 and 1.51 Å", "C10": "2 H at 1.09 and 1.10 Å (107° apart) and 2 C at 1.50 and 1.51 Å (C–C–C 112°)", "C11": "3 H at 1.09 Å and 1 C at 1.50 Å", "H1, H2, H4, H6, H7, H8, H9 and H10": "1 C at 1.08 to 1.10 Å", "H3 and H5": "1 O at 0.99 Å, facing 1 O at 1.67 to 1.74 Å (O–H···O 141 to 167°)", "O1 and O4": "1 H at 0.99 Å and 1 C at 1.33 Å", "O2 and O3": "1 C at 1.22 to 1.24 Å", "O5": "2 C at 1.32 and 1.47 Å (117° apart)"}, "lowest_mixture_of_other_formulas": [{"formula": "H2O", "space_group": "R-3", "share_of_atoms": 0.577, "formation_energy_eV_per_atom": -1.067, "structure_is_from": "the Materials Project"}, {"formula": "C", "share_of_atoms": 0.423}], "energy_above_that_mixture_meV_per_atom": 176}, "measured": ["Measured at 298 K: a = 7.335 Å, b = 9.051 Å, c = 7.421 Å and β = 101.72° (Wang et al., Acta Crystallographica, Section E: Structure Reports Online, 2003; COD 2202343). The relaxed volume is 5.3% smaller. In the measured cell, the relaxed fractional coordinates put every atom but H within 0.13 Å of its measured place, and every H within 0.28 Å. A measured place of H is often rough, above all where it was found with X-rays, which hardly see H and put it too near the atom that it is bonded to."], "notes_on_the_results": {"notes": ["DFT reaches this structure both by itself and after a learned potential has taken the relaxation's first steps. No distortion of lower symmetry was looked for, except any that an order of spins or orbitals brings, so the crystal may be unstable against one.", "Its volume ends 5% smaller than in the measured structure from which it began. The calculation leaves out thermal and zero-point expansion.", "The strongest bonds, judged by their lengths, form separate C₁₁H₁₀O₅ groups, and the shortest contact between those is H–O at 1.67 Å. Between atoms other than H it is O–O at 2.65 Å.", "No moments survive from a start with parallel spins.", "The band gap is indirect, from the zone-boundary point k = (0, 0, 0.5) to the zone-boundary point k = (0.5, 0, 0). The least direct gap lies at the zone-boundary point k = (0, 0, 0.5). Here k is in the reciprocal axes of the conventional cell."]}, "run_times": {"relaxation_and_ground_state": ["The learned potential PET-MAD, first guess at the structure, which DFT may not use (52 atoms): 34 s on 4 vCPUs (AMD EPYC).", "r²SCAN+rVV10 single point, 2 runs (52 atoms, 3×3×3 k-mesh, spin-polarised): 20 to 25 s each on 16 vCPUs (Intel Xeon).", "r²SCAN+rVV10 relaxation, 5 runs (52 atoms): from 11 s (24 k-points, 2 steps) to 42 s (90 k-points, 2 steps) on 16 vCPUs, summing to 1.9 min.", "r²SCAN+rVV10 single point with band energies, 2 runs (52 atoms, 24 k-points): 13 s (bands at 42 k-points) and 18 s (bands at 82 k-points) on 16 vCPUs (AMD EPYC).", "Together these used 52 vCPU-minutes."]}}